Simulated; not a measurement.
{"formula": "BaTiO3", "space_group": "P4mm", "property": "point defect", "of": {"defect": "Cu on Ti's site"}, "method": {"name": "HSE06 supercell at one k-point, with the atoms relaxed from where r²SCAN left them after a search in PBEsol, and corrected for its size, with r²SCAN's changes of energy in a larger supercell of 130 atoms", "program": "VASP 6.6.1, with our DFT code for the band gap and the permittivities, and pydefect 0.10.1 for the correction", "known_error": "Twelve levels of V to Ni in five semiconductors, none an oxide or halide, lay 0.2 eV too near the valence band on average and up to 0.75; those tests had no larger supercell and no relaxation in the hybrid. This method failed a later check on 3d metals on a host atom's site, though it would have passed without the cases in Ge. It missed 10 of 29 measured levels, and we allowed at most a fifth. With each missed one put at a band edge, it was off by 22% of the gap on average, and a guess of mid-gap by 22%. That leaves out 16 more, which it hadn't settled or hadn't been run for. Of the 14 in hosts other than Ge it missed 1, and was off by 9%, against that guess's 22%."}, "notes": ["Where Cu has a partly filled d or f shell, its levels are less sure, since its starting structures and spins come from semilocal functionals, and a hybrid too can misplace such a shell.", "Each charge's spin was chosen at a k-point that splits degenerate levels, and in PBEsol unless another came close there, so a higher one may be the true one. Only the nearest neighbours are listed, so longer bonds may be left out.", "In such a compound of Ti, HSE06's gap may be too wide as well as too narrow, and the levels' depths err with it.", "The remaining notes are on the crystal's structure and ground state.", "The gap in r²SCAN is typically 20 to 30% too narrow, by our tests."], "caution": "Some of these results are doubtful; see the notes after them.", "values": {"host_band_gap_eV": 3.35, "stable_charges": [0, -1, -2, -3], "further_charges_may_be_stable": true, "transition_levels": [{"charges": "0/-1", "above_valence_band_eV": null, "below_conduction_band_eV": null}, {"charges": "-1/-2", "above_valence_band_eV": 0.52, "below_conduction_band_eV": 2.83}, {"charges": "-2/-3", "above_valence_band_eV": 2.75, "below_conduction_band_eV": 0.6}], "capture_of_a_carrier": {"charge_before": -3, "captures": "hole", "zero_phonon_line_eV": 2.75, "relaxation_energy_eV": 0.95, "mean_phonon_energy_meV": 73, "huang_rhys_factor": 13.1, "classical_barrier_to_nonradiative_capture_eV": 0.86, "emission_peak_if_radiative_eV": 1.81, "emission_width_at_300_K_eV": 0.66}}, "structure": {"cell": {"a": 3.972, "c": 4.113}, "sites": [["Ba", "1a", 0, 0, 0], ["Ti", "1b", 0.5, 0.5, 0.4819], ["O", "1b", 0.5, 0.5, 0.0391], ["O", "2c", 0.5, 0, 0.5222]], "relaxed_in": "r²SCAN", "starting_structure": "a measured one from the Crystallography Open Database"}, "ground_state": {"method": "r²SCAN", "program": "our DFT code", "energy_above_hull_meV_per_atom": 0, "magnetic_order": "none"}, "notes_on_the_results": {"notes": ["By its imaginary polar vibration the perfect crystal would distort at 0 K, and these numbers are for the undistorted form.", "Charges from −1 to −3 were calculated, in a supercell of 60 atoms whose images lie 9.8 Å apart. There, at one mean-value k-point, away from Γ, VASP relaxed twelve defect structures with PBEsol, and then, with r²SCAN, the best at each charge that the defect held. A relaxation stops, often at its first step in the second functional, once it is predicted to gain under 4 meV more in the first or 8 meV in the second, and that gain is counted. One that runs out of steps may have up to 50 meV left. The size correction (after Kumagai and Oba) uses a static permittivity taken as 21 to over 200 by axis. In our DFT code's perturbation theory with r²SCAN a polar vibration is imaginary, at 129i cm⁻¹, so the crystal has no static permittivity of its own, and that vibration is taken as real and very soft.", "VASP then relaxed the perfect cell and three of the defect's structures in HSE06, on the same lattice. The perfect cell's atoms moved by up to 0.02 Å, which gained 0.09 eV, and the defect's structures were given the same moves beforehand. The valence-band top is the perfect cell's highest level, moved by r²SCAN's step from its k-point to the true top. The gap of 3.35 eV is HSE06's by our DFT code on r²SCAN's structure, plus the 0.04 eV by which relaxing widened it at the cell's k-point.", "With r²SCAN, VASP also relaxed the states that are stable or nearly so in a larger supercell, of 130 atoms whose images lie 12.6 Å apart, and corrected them likewise. That changed their energies by −0.01 eV at −1, +0.12 eV at −2 and +0.15 eV at −3. HSE06 wasn't run in that cell, and its energies at those charges are given the same changes. A still larger cell might move a level by up to as much again, either way.", "As the Fermi level rises through the gap, the defect's charge goes from 0 to −1, then −2, then −3. (0/−1) isn't settled: at a charge of 0, a further hole may well be held like the one before it, but this method can't show by how much. (−1/−2) lies 0.52 eV above the valence-band top and 2.83 eV below the conduction-band bottom. (−2/−3) lies 2.75 eV above the valence-band top and 0.60 eV below the conduction-band bottom. It isn't known whether the defect can turn positive.", "Counting from the valence-band top, the study from r²SCAN's energies, in HSE06's gap of 3.31 eV on r²SCAN's structure, has (0/−1) not settled; (−1/−2) at 1.18 eV; (−2/−3) at 2.59 eV.", "At a charge of −3, it has 6 O at 2.10 to 2.49 Å, where Ti had 6 O at 1.79 to 2.32 Å. At a charge of −2, with one unpaired electron and 73% of the atoms' spin on one Cu, it has 6 O at 2.04 to 2.32 Å, where Ti had 6 O at 1.79 to 2.32 Å. At a charge of −1, with two unpaired electrons and 48% of the atoms' spin on one Cu, it has 6 O at 1.99 to 2.27 Å, where Ti had 6 O at 1.79 to 2.32 Å.", "The defect's own relaxation in HSE06 gained 0.04 eV at −1, 0.08 eV at −2 and 0.13 eV at −3.", "At a charge of −3 the defect can capture a hole from the valence-band top, which frees 2.75 eV. The atoms then move, by 2.0 amu^½ Å in mass-weighted distance, and give 0.95 eV to phonons, so the emission peaks at 1.81 eV. Of that relaxation, 0.37 eV is the correction for the cell's size, mostly for the ions' polarisation beyond it. The motion and its forces are only those within the cell. By the forces that set off that motion, the phonons' mean energy is 73 meV, and so the Huang–Rhys factor is 13. That makes the band 0.62 eV wide at half its height in the cold, and 0.66 eV at 300 K. The two states' parabolas cross 0.86 eV up, which is the classical barrier to capture without light. Any error in HSE06's gap passes into these energies. Stiff modes rule the phonons' mean energy, so the Huang–Rhys factor is a lower bound. This isn't the light of a transition within Cu's own d or f shells, which wasn't calculated. In our one test, HSE06 put the emission of C in GaN 0.6 eV too low.", "Another form of this crystal is 2 meV per atom lower, so this one may be unstable to a distortion that this supercell can't hold.", "The functionals r²SCAN, HSE06 and DD-RSH-CAM agree that this defect can turn negative (an acceptor level), and that it is stable at a charge of 0, −1, −2 and −3. A level counts here however deep it is, and needn't dope the crystal. Further charges may be stable in each. Of the levels that can be compared, (−1/−2) differs most: r²SCAN, HSE06 and DD-RSH-CAM put it 36%, 16% and 25% of the way up their gaps, and differ by 20% of the gap. Levels that aren't settled in r²SCAN, HSE06 or DD-RSH-CAM are left out of this comparison, and the functionals may differ more on those. These results aren't independent: each hybrid starts from r²SCAN's structures and spins and tries no other charge, and r²SCAN takes HSE06's band edges."]}, "run_times": {"this_property": ["Our DFT code, r²SCAN single point (5 atoms, 128 k-points): 5 s on 4 vCPUs (AMD EPYC).", "Our DFT code, HSE06 single point (5 atoms, 128 k-points): 11 s on 16 vCPUs (AMD EPYC).", "Our DFT code, r²SCAN single point with band energies (5 atoms, 250 k-points, bands at 4 k-points): 5 s on 4 vCPUs (AMD EPYC).", "Our DFT code, r²SCAN DFPT Γ-point phonons, permittivity and Born charges with their ground state (5 atoms, 250 k-points, further k-points of its own for the field's response): 31 s on 4 vCPUs (Intel Xeon).", "pydefect, finite-size charge corrections, 23 runs: 2 to 4 s each on 4 vCPUs, summing to 52 s.", "Its runs, timed or not, include those on the perfect crystal, and the semilocal search for the defect's structures."]}}